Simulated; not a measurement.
{"formula": "K4Y3PuSe8", "space_group": "R-3m", "property": "orbital make-up of the electronic states", "method": {"name": "r²SCAN+rVV10, with Löwdin's projections of the states", "program": "our DFT code", "known_error": "In our tests on 61 crystals, our DFT code and VASP agreed within 0.05 eV on a centre and 1 point on a share nine times in ten, but another choice of orbitals often changes a share by 10 to 60% of itself, and typically moves a centre by 0.1 eV, or by 0.3 for an early metal's d and 0.7 for a metal's p."}, "notes": ["Our DFT code projects the states on free atoms' orbitals, made orthogonal by Löwdin's method, and our own script averages over energy, so counts and shares are approximate.", "A shell's centre is the mean energy of the middle 80% of its filled states, over all its element's atoms, and its marks are the means around their 10% and 90% points. Its count includes its share of the bonds, so a formally empty shell has one too.", "Energies are from the valence-band top, and states are counted down to −12 eV, or −17 for K 3p, Y 4d, Pu 6d and Se 4p. A shell may have gaps between its marks, so its centre is a mean and needn't be a level. Weight in a distant band can pull a mark far out, and the centre too.", "In reality the 5f states of Pu are much changed by spin–orbit coupling and by correlation, which are left out, so their figures are only a rough guide.", "The shares of the highest filled and the lowest empty state are means over any states that are degenerate with them. Those within 0.3 eV can differ, since a flatter band nearby can outweigh that state.", "The rest of the states lies in shells that aren't named, such as most elements' outer s, or in no orbital, as between the atoms. Most metals' empty p shells aren't projected on, so their neighbours' counts and shares take in part of that weight.", "The d shells of Y and Pu are wide enough to take in part of the neighbours' states, so their weight in the filled states can be too high.", "These states are calculated without spin–orbit coupling, which would split Se 4p.", "The remaining notes are on the crystal's structure and ground state.", "A partly filled 5f shell has several states in r²SCAN, and a calculation can end in one that is up to 0.1 eV per atom above the lowest, with another gap and another ranking of the magnetic orders.", "r²SCAN puts the filled 5f levels of plutonium too high and the empty ones too low, so the real gap may be much wider than r²SCAN's.", "With spin–orbit coupling a gap in r²SCAN+rVV10 is usually too narrow, so it needn't be nearer the real one than the gap without.", "r²SCAN+rVV10 can choose the wrong magnetic order, or give one to a crystal that really has none."], "caution": "The crystal's structure or ground state is in some doubt; see the notes after the results.", "structure": {"cell": {"a": 8.417, "c": 22.627}, "sites": [["K", "3a", 0, 0, 0], ["K", "9e", 0.5, 0, 0], ["Y", "9d", 0.5, 0, 0.5], ["Pu", "3b", 0, 0, 0.5], ["Se", "6c", 0, 0, 0.236], ["Se", "18h", 0.1642, 0.8358, 0.0971]], "relaxed_in": "r²SCAN+rVV10", "starting_structure": "a calculated one from the Alexandria database"}, "values": {"filled_shells": {"K 3p": {"electrons_per_atom": 6.0, "centre_eV": -13.98, "lower_mark_eV": -14.1, "upper_mark_eV": -13.7}, "Y 4d": {"electrons_per_atom": 1.7, "centre_eV": null, "lower_mark_eV": null, "upper_mark_eV": -2.0}, "Pu 6d": {"electrons_per_atom": 2.1, "centre_eV": null, "lower_mark_eV": null, "upper_mark_eV": -2.1}, "Pu 5f": {"electrons_per_atom": 5.3, "centre_eV": -0.56, "lower_mark_eV": -1.9, "upper_mark_eV": 0.0}, "Se 4p": {"electrons_per_atom": 4.9, "centre_eV": -2.39, "lower_mark_eV": -3.5, "upper_mark_eV": -1.5}}, "shares_within_0.3_eV_of_the_valence_band_top_percent": {"Pu 5f": 91, "Se 4p": 7, "Y 4d": 1, "the rest": 1}, "shares_within_0.3_eV_of_the_conduction_band_bottom_percent": {"Pu 5f": 87, "Se 4p": 7, "Y 4d": 3, "the rest": 2}, "shares_of_the_highest_filled_state_percent": {"Pu 5f": 94, "Se 4p": 6, "the rest": 1}, "shares_of_the_lowest_empty_state_percent": {"Pu 5f": 90, "Y 4d": 6, "Se 4p": 3, "the rest": 1}, "other_spins_edge_below_the_valence_band_top_eV": 0.95, "other_spins_edge_above_the_conduction_band_bottom_eV": 0.55, "top_and_bottom_have_opposite_spins": false}, "ground_state": {"method": "r²SCAN+rVV10", "program": "our DFT code", "energy_above_hull_meV_per_atom": 1, "magnetic_order": "ferromagnetic", "kind_of_order_is_decided_in_this_method": false}, "notes_on_the_results": {"notes": ["Part of Y 4d lies far down, among the s bands, which pull its lower mark down to −11.1 eV, and can pull its centre too, which comes out at −3.37 eV, so neither is given as a value.", "Part of Pu 6d lies far down, among the s bands, which pull its lower mark down to −12.5 eV, and can pull its centre too, which comes out at −4.47 eV, so neither is given as a value.", "The highest energy at which K 3p holds most of the states is −13.84 eV, and the next band begins 0.80 eV above that.", "The remaining notes are on the crystal's structure and ground state.", "The ground state's moments on plutonium are the spins alone, without the orbital moments that spin–orbit coupling brings. The real moments on plutonium, and their order, may be quite different, or they may vanish.", "The magnetic order is undecided, since the lowest states are too close to rank with confidence."]}, "run_times": {"this_property": ["Our DFT code, r²SCAN+rVV10 single point with density of states (16 atoms, 5×5×5 k-mesh, 8×8×8 k-mesh for the density of states, spin-polarised): 6.5 min on 16 vCPUs (Intel Xeon)."]}}